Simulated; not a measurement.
{"formula": "AgSnTeSe4", "space_group": "Imma", "property": "band gap", "method": {"name": "HSE06, without phonons or spin–orbit coupling, but for the values that name the coupling", "program": "dft", "known_error": "In our tests HSE06 closed several narrow gaps, of up to 0.3 eV, and an optical one of 0.75 eV. A zero can also be false where the real crystal has a lower symmetry."}, "notes": ["The calculation keeps the crystal's symmetry, so it could miss a gap that needs orbitals or charges to order, or atoms to pair."], "values": {"band_gap_eV": 0.0, "band_gap_with_spin_orbit_eV": 0.0}, "structure": {"cell": {"a": 8.097, "b": 8.717, "c": 10.645}, "sites": [["Ag", "4e", 0, 0.25, 0.6463], ["Sn", "4c", 0.25, 0.25, 0.25], ["Te", "4a", 0, 0, 0], ["Se", "8h", 0, 0.0286, 0.2622], ["Se", "8i", 0.2279, 0.25, -0.0119]], "relaxed_in": "r²SCAN+rVV10", "starting_structure": "a calculated one from the Alexandria database"}, "ground_state": {"method": "r²SCAN+rVV10", "program": "dft", "energy_above_hull_meV_per_atom": 89, "band_gap_eV": 0.0, "band_gap_with_spin_orbit_eV": 0.0, "magnetic_order": "none"}, "notes_on_the_results": {"notes": ["When HSE06 is made self-consistent with spin–orbit coupling, there is still no gap."]}, "run_times": {"this_property": ["HSE06 single point with band energies (14 atoms, 45 k-points, bands at 8 k-points): 52 s on 16 vCPUs (AMD EPYC).", "HSE06 single point (14 atoms, 45 k-points): 26 s on 16 vCPUs (AMD EPYC).", "r²SCAN+SOC single point with band energies (14 atoms, 72 k-points, with a search for the band edges over many further k-points): 30 s on 16 vCPUs (AMD EPYC).", "HSE06+SOC single point with band energies (14 atoms, 45 k-points, bands at 4 k-points): 6.5 min on 16 vCPUs (AMD EPYC).", "r²SCAN single point (14 atoms, 3×3×3 k-mesh): 11 s on 4 vCPUs (AMD EPYC).", "r²SCAN single point (14 atoms, 288 k-points): 16 s on 16 vCPUs (AMD EPYC).", "r²SCAN single point with band energies (14 atoms, 5×5×5 k-mesh, bands at 102 k-points): 16 s on 16 vCPUs (AMD EPYC).", "Together these used 2.4 vCPU-hours."]}}